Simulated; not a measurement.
{"material": "monolayer HfSe₂ on Mo(110)", "family": "contacts to monolayer semiconductors", "design": {"channel": "HfSe2", "contact": "Mo", "face": null}, "system": "monolayer HfSe₂ on Mo(110)", "channel": "HfSe₂", "contact": "Mo", "contact_structure": "bcc", "contact_face": "(110)", "method": "One unstrained sheet on a slab of the contact, relaxed in r²SCAN+rVV10 by our DFT code, with 0.1 eV of Gaussian smearing, from a structure that the learned potential PET-MAD had chosen and relaxed. The free sheet's HSE06 band edges, with spin–orbit shifts from r²SCAN in VASP, are placed by the electrostatic potential at the sheet's innermost atoms. The values are the cells' weighted mean.", "check_against_measurements": {"summary": "Against published spectra of 18 monolayers on clean conductors (such as those of Bruix et al.), hole barriers were 0.20 eV off (root mean square, and 0.64 at worst), and the change from one channel to another 0.13 eV off, while three monolayer transistors' electron barriers (Xing et al. and Liu et al.) were 0.16 to 0.63 eV under the calculated ones. The change from one contact to another is much less sure: in those spectra it was 0.23 eV off, no better than predicting no change (0.20), and in devices, mostly of thicker flakes that were calculated as one sheet, it was 0.34 eV off against 0.42, a gain that rests on one laboratory's series, with only 5 of 14 large calculated changes measured at half their size or more. One more measured contact gave no result, as its relaxation didn't settle. A later comparison, with one spectrum each of MoSSe, WSSe, PtTe₂, phosphorene, arsenene and PbI₂ (such as that of Sakano et al.), was worse: their hole barriers were 0.38 eV off (0.73 for phosphorene), and a change of channel 0.41 eV, against 0.73 for predicting none. Beyond those, only the dichalcogenides of Mo and W, PtSe₂, InSe and GaSe were compared. The other properties, the metallic compounds and most of the other contacts weren't.", "properties": {"electron barrier": {"bar": "missed, with an error of 0.23 eV in a change of contact in spectra, against 0.20 for predicting no change, though it met the bar in devices and, over all the spectra, for a change of channel", "least_change_taken_as_resolved": "0.45 eV"}, "hole barrier": {"bar": "missed, with an error of 0.23 eV in a change of contact in spectra, against 0.20 for predicting no change, though it met the bar in devices and, over all the spectra, for a change of channel", "least_change_taken_as_resolved": "0.45 eV"}}, "failed": {"a barrier's change between two contacts, against spectra": "an error in a change of 0.23 eV, against a bar of 0.40 and 0.20 for predicting no change, though it beat that against devices"}}, "limits": "This is an ideal, clean and static contact to an undoped sheet, unlike a metal that is evaporated straight onto one. The free sheet's edges are moved rigidly, which leaves out the contact's screening of the gap and the mixing of their states. Barriers read from transistors can be far lower. Only pure Fe, Co and Ni have spin, and no charge density wave is looked for, though a contact's free top layer can relax into one. The sheet can shift one thin slab's work function by up to about 0.3 eV.", "caution": "Some of these results are doubtful; see the notes after them.", "definitions": "The electron barrier is the sheet's conduction edge less the Fermi level, and the hole barrier the Fermi level less its valence edge. The spacing is between the two facing planes of atoms. The work of separation parts the two without letting either relax.", "free_sheet": {"structure": "1T", "lattice_A": [3.754, 3.754], "ionisation_energy_eV": 5.908, "electron_affinity_eV": 4.772}, "values": {"electron_barrier_eV": 0.224, "hole_barrier_eV": 0.912, "work_function_of_slab_underside_eV": 4.65, "vacuum_level_change_on_adding_sheet_eV": 0.174, "rigid_work_of_separation_J_per_m2": 1.436, "spacing_between_outer_planes_A": 2.37}, "cells": [{"contact_thickness": "4 planes", "contact_strains": [0.0343, -0.0148], "area_A2": 85.45, "weight": 0.5, "values": {"electron_barrier_eV": 0.223, "hole_barrier_eV": 0.913, "work_function_of_slab_underside_eV": 4.627, "vacuum_level_change_on_adding_sheet_eV": 0.193, "rigid_work_of_separation_J_per_m2": 1.463, "spacing_between_outer_planes_A": 2.365}, "largest_force_eV_per_A": 0.022, "structure_from_learned_potential": {"cell_A": [[-0.0, 6.503, 0.0], [-13.141, -3.251, 0.0], [0.0, 0.0, 26.147]], "symbols": ["Hf", "Se", "Se", "Hf", "Se", "Se", "Hf", "Se", "Se", "Hf", "Se", "Se", "Hf", "Se", "Se", "Hf", "Se", "Se", "Hf", "Se", "Se", "Mo", "Mo", "Mo", "Mo", "Mo", "Mo", "Mo", "Mo", "Mo", "Mo", "Mo", "Mo", "Mo", "Mo", "Mo", "Mo", "Mo", "Mo", "Mo", "Mo", "Mo", "Mo", "Mo", "Mo", "Mo", "Mo", "Mo", "Mo", "Mo", "Mo", "Mo", "Mo", "Mo", "Mo", "Mo", "Mo", "Mo", "Mo", "Mo", "Mo", "Mo", "Mo", "Mo", "Mo", "Mo", "Mo", "Mo", "Mo"], "positions_A": [[-16.26, 2.21, 17.442], [-16.294, 4.388, 18.969], [-14.394, 3.288, 15.79], [-12.501, 2.262, 17.467], [-12.586, 4.38, 19.053], [-10.597, 3.34, 15.786], [-14.423, 5.459, 17.443], [-14.394, 7.638, 18.974], [-12.454, 6.546, 15.945], [-8.772, 2.282, 17.557], [-8.769, 4.396, 19.147], [-6.954, 3.343, 15.782], [-10.656, 5.432, 17.591], [-10.67, 7.665, 19.05], [-8.773, 6.562, 16.054], [-5.045, 2.262, 17.452], [-4.955, 4.376, 19.046], [-3.142, 3.291, 15.787], [-6.885, 5.434, 17.589], [-6.869, 7.666, 19.045], [-5.089, 6.541, 15.936], [-2.206, 4.89, 13.553], [-13.138, -0.017, 13.5], [-4.387, 3.229, 13.504], [-2.178, 1.641, 13.555], [0.003, -0.022, 13.507], [-8.763, 3.232, 13.59], [-6.557, 1.644, 13.502], [-4.386, -0.018, 13.496], [-10.966, 1.641, 13.498], [-8.765, -0.004, 13.518], [-6.574, -1.634, 13.535], [-10.952, -1.633, 13.535], [-2.19, 0.0, 11.371], [-13.141, 1.626, 11.371], [-4.38, 4.877, 11.371], [-2.19, 3.252, 11.371], [0.0, 1.626, 11.371], [-8.76, -1.626, 11.371], [-6.57, 3.252, 11.371], [-4.38, 1.626, 11.371], [-10.95, 3.252, 11.371], [-8.76, 1.626, 11.371], [-6.57, 0.0, 11.371], [-10.95, 0.0, 11.371], [-2.19, 1.626, 9.126], [0.0, 6.503, 9.126], [-4.38, 0.0, 9.126], [-2.19, 4.877, 9.126], [0.0, 3.252, 9.126], [-8.76, 0.0, 9.126], [-6.57, 4.877, 9.126], [-4.38, 3.252, 9.126], [-10.95, -1.626, 9.126], [-8.76, 3.252, 9.126], [-6.57, 1.626, 9.126], [-10.95, 1.626, 9.126], [-2.19, 3.252, 7.0], [-13.141, -1.626, 7.0], [-4.38, 1.626, 7.0], [-2.19, 0.0, 7.0], [-13.141, 1.626, 7.0], [-8.76, 1.626, 7.0], [-6.57, 0.0, 7.0], [-4.38, 4.877, 7.0], [-10.95, 0.0, 7.0], [-8.76, -1.626, 7.0], [-6.57, 3.252, 7.0], [-10.95, 3.252, 7.0]]}, "structure_after_dft": {"cell_A": [[-0.0, 6.503, 0.0], [-13.141, -3.251, 0.0], [0.0, 0.0, 26.147]], "symbols": ["Hf", "Se", "Se", "Hf", "Se", "Se", "Hf", "Se", "Se", "Hf", "Se", "Se", "Hf", "Se", "Se", "Hf", "Se", "Se", "Hf", "Se", "Se", "Mo", "Mo", "Mo", "Mo", "Mo", "Mo", "Mo", "Mo", "Mo", "Mo", "Mo", "Mo", "Mo", "Mo", "Mo", "Mo", "Mo", "Mo", "Mo", "Mo", "Mo", "Mo", "Mo", "Mo", "Mo", "Mo", "Mo", "Mo", "Mo", "Mo", "Mo", "Mo", "Mo", "Mo", "Mo", "Mo", "Mo", "Mo", "Mo", "Mo", "Mo", "Mo", "Mo", "Mo", "Mo", "Mo", "Mo", "Mo"], "positions_A": [[-16.28, 2.157, 17.428], [-16.288, 4.318, 18.947], [-14.371, 3.212, 15.804], [-12.466, 2.177, 17.469], [-12.578, 4.31, 19.032], [-10.554, 3.252, 15.802], [-14.398, 5.406, 17.44], [-14.397, 7.572, 18.95], [-12.44, 6.469, 15.936], [-8.769, 2.172, 17.633], [-8.768, 4.334, 19.15], [-6.985, 3.253, 15.8], [-10.627, 5.362, 17.561], [-10.682, 7.566, 19.077], [-8.772, 6.542, 16.043], [-5.072, 2.178, 17.46], [-4.96, 4.309, 19.025], [-3.157, 3.21, 15.804], [-6.91, 5.364, 17.559], [-6.854, 7.567, 19.073], [-5.103, 6.467, 15.928], [-2.203, 4.923, 13.545], [-13.135, -0.016, 13.471], [-4.384, 3.222, 13.484], [-2.177, 1.669, 13.543], [0.004, -0.028, 13.485], [-8.76, 3.216, 13.581], [-6.564, 1.688, 13.492], [-4.382, -0.018, 13.47], [-10.957, 1.689, 13.492], [-8.76, 0.003, 13.493], [-6.586, -1.617, 13.527], [-10.937, -1.618, 13.526], [-2.19, 0.0, 11.362], [-13.141, 1.626, 11.362], [-4.38, 4.877, 11.362], [-2.19, 3.252, 11.362], [0.0, 1.626, 11.362], [-8.76, -1.626, 11.362], [-6.57, 3.252, 11.362], [-4.38, 1.626, 11.362], [-10.95, 3.252, 11.362], [-8.76, 1.626, 11.362], [-6.57, 0.0, 11.362], [-10.95, 0.0, 11.362], [-2.19, 1.626, 9.132], [0.0, 6.503, 9.132], [-4.38, 0.0, 9.132], [-2.19, 4.877, 9.132], [0.0, 3.252, 9.132], [-8.76, 0.0, 9.132], [-6.57, 4.877, 9.132], [-4.38, 3.252, 9.132], [-10.95, -1.626, 9.132], [-8.76, 3.252, 9.132], [-6.57, 1.626, 9.132], [-10.95, 1.626, 9.132], [-2.19, 3.252, 7.02], [-13.141, -1.626, 7.02], [-4.38, 1.626, 7.02], [-2.19, 0.0, 7.02], [-13.141, 1.626, 7.02], [-8.76, 1.626, 7.02], [-6.57, 0.0, 7.02], [-4.38, 4.877, 7.02], [-10.95, 0.0, 7.02], [-8.76, -1.626, 7.02], [-6.57, 3.252, 7.02], [-10.95, 3.252, 7.02]]}}, {"contact_thickness": "5 planes", "contact_strains": [0.0343, -0.0148], "area_A2": 85.45, "weight": 0.5, "values": {"electron_barrier_eV": 0.225, "hole_barrier_eV": 0.911, "work_function_of_slab_underside_eV": 4.673, "vacuum_level_change_on_adding_sheet_eV": 0.156, "rigid_work_of_separation_J_per_m2": 1.408, "spacing_between_outer_planes_A": 2.376}, "largest_force_eV_per_A": 0.019, "structure_from_learned_potential": {"cell_A": [[-0.0, 6.503, 0.0], [-13.141, -3.251, 0.0], [0.0, 0.0, 28.375]], "symbols": ["Hf", "Se", "Se", "Hf", "Se", "Se", "Hf", "Se", "Se", "Hf", "Se", "Se", "Hf", "Se", "Se", "Hf", "Se", "Se", "Hf", "Se", "Se", "Mo", "Mo", "Mo", "Mo", "Mo", "Mo", "Mo", "Mo", "Mo", "Mo", "Mo", "Mo", "Mo", "Mo", "Mo", "Mo", "Mo", "Mo", "Mo", "Mo", "Mo", "Mo", "Mo", "Mo", "Mo", "Mo", "Mo", "Mo", "Mo", "Mo", "Mo", "Mo", "Mo", "Mo", "Mo", "Mo", "Mo", "Mo", "Mo", "Mo", "Mo", "Mo", "Mo", "Mo", "Mo", "Mo", "Mo", "Mo", "Mo", "Mo", "Mo", "Mo", "Mo", "Mo", "Mo", "Mo", "Mo", "Mo", "Mo", "Mo"], "positions_A": [[-20.003, 2.193, 19.824], [-19.988, 4.427, 21.279], [-18.209, 3.303, 18.172], [-16.236, 2.226, 19.673], [-16.264, 4.405, 21.195], [-14.374, 3.302, 18.018], [-18.164, 5.525, 19.688], [-18.07, 7.643, 21.279], [-16.271, 6.559, 18.013], [-12.476, 2.279, 19.691], [-12.566, 4.398, 21.275], [-10.569, 3.354, 18.017], [-14.4, 5.48, 19.659], [-14.367, 7.652, 21.198], [-12.424, 6.564, 18.165], [-8.748, 2.291, 19.783], [-8.749, 4.405, 21.375], [-6.929, 3.354, 18.012], [-10.633, 5.448, 19.82], [-10.648, 7.681, 21.279], [-8.746, 6.569, 18.284], [-2.206, 4.884, 15.78], [-13.138, -0.019, 15.728], [-4.386, 3.23, 15.733], [-2.176, 1.636, 15.783], [0.004, -0.023, 15.731], [-8.762, 3.232, 15.82], [-6.556, 1.643, 15.726], [-4.385, -0.016, 15.726], [-10.965, 1.635, 15.73], [-8.763, -0.003, 15.747], [-6.573, -1.634, 15.758], [-10.95, -1.637, 15.76], [-2.19, 0.0, 13.597], [-13.141, 1.626, 13.597], [-4.38, 4.877, 13.597], [-2.19, 3.252, 13.597], [0.0, 1.626, 13.597], [-8.76, -1.626, 13.597], [-6.57, 3.252, 13.597], [-4.38, 1.626, 13.597], [-10.95, 3.252, 13.597], [-8.76, 1.626, 13.597], [-6.57, 0.0, 13.597], [-10.95, 0.0, 13.597], [-2.19, 1.626, 11.358], [0.0, 6.503, 11.358], [-4.38, 0.0, 11.358], [-2.19, 4.877, 11.358], [0.0, 3.252, 11.358], [-8.76, 0.0, 11.358], [-6.57, 4.877, 11.358], [-4.38, 3.252, 11.358], [-10.95, -1.626, 11.358], [-8.76, 3.252, 11.358], [-6.57, 1.626, 11.358], [-10.95, 1.626, 11.358], [-2.19, 3.252, 9.126], [-13.141, -1.626, 9.126], [-4.38, 1.626, 9.126], [-2.19, 0.0, 9.126], [-13.141, 1.626, 9.126], [-8.76, 1.626, 9.126], [-6.57, 0.0, 9.126], [-4.38, 4.877, 9.126], [-10.95, 0.0, 9.126], [-8.76, -1.626, 9.126], [-6.57, 3.252, 9.126], [-10.95, 3.252, 9.126], [-2.19, 4.877, 7.0], [-13.141, 0.0, 7.0], [-4.38, 3.252, 7.0], [-2.19, 1.626, 7.0], [0.0, 6.503, 7.0], [-8.76, 3.252, 7.0], [-6.57, 1.626, 7.0], [-4.38, 0.0, 7.0], [-10.95, 1.626, 7.0], [-8.76, 0.0, 7.0], [-6.57, 4.877, 7.0], [-10.95, -1.626, 7.0]]}, "structure_after_dft": {"cell_A": [[-0.0, 6.503, 0.0], [-13.141, -3.251, 0.0], [0.0, 0.0, 28.375]], "symbols": ["Hf", "Se", "Se", "Hf", "Se", "Se", "Hf", "Se", "Se", "Hf", "Se", "Se", "Hf", "Se", "Se", "Hf", "Se", "Se", "Hf", "Se", "Se", "Mo", "Mo", "Mo", "Mo", "Mo", "Mo", "Mo", "Mo", "Mo", "Mo", "Mo", "Mo", "Mo", "Mo", "Mo", "Mo", "Mo", "Mo", "Mo", "Mo", "Mo", "Mo", "Mo", "Mo", "Mo", "Mo", "Mo", "Mo", "Mo", "Mo", "Mo", "Mo", "Mo", "Mo", "Mo", "Mo", "Mo", "Mo", "Mo", "Mo", "Mo", "Mo", "Mo", "Mo", "Mo", "Mo", "Mo", "Mo", "Mo", "Mo", "Mo", "Mo", "Mo", "Mo", "Mo", "Mo", "Mo", "Mo", "Mo", "Mo"], "positions_A": [[-20.026, 2.136, 19.786], [-19.982, 4.348, 21.291], [-18.207, 3.247, 18.162], [-16.261, 2.188, 19.681], [-16.267, 4.357, 21.186], [-14.36, 3.252, 18.036], [-18.195, 5.464, 19.691], [-18.084, 7.592, 21.268], [-16.278, 6.508, 18.032], [-12.442, 2.21, 19.691], [-12.554, 4.341, 21.261], [-10.542, 3.282, 18.024], [-14.377, 5.439, 19.678], [-14.37, 7.605, 21.186], [-12.43, 6.498, 18.158], [-8.748, 2.21, 19.833], [-8.749, 4.361, 21.372], [-6.951, 3.287, 18.023], [-10.608, 5.386, 19.783], [-10.655, 7.597, 21.289], [-8.746, 6.557, 18.26], [-2.203, 4.908, 15.763], [-13.133, -0.012, 15.686], [-4.383, 3.228, 15.698], [-2.179, 1.657, 15.76], [0.003, -0.024, 15.695], [-8.759, 3.222, 15.778], [-6.564, 1.678, 15.706], [-4.385, -0.011, 15.687], [-10.957, 1.678, 15.71], [-8.76, 0.009, 15.709], [-6.584, -1.628, 15.744], [-10.939, -1.627, 15.744], [-2.19, 0.0, 13.585], [-13.141, 1.626, 13.585], [-4.38, 4.877, 13.585], [-2.19, 3.252, 13.585], [0.0, 1.626, 13.585], [-8.76, -1.626, 13.585], [-6.57, 3.252, 13.585], [-4.38, 1.626, 13.585], [-10.95, 3.252, 13.585], [-8.76, 1.626, 13.585], [-6.57, 0.0, 13.585], [-10.95, 0.0, 13.585], [-2.19, 1.626, 11.363], [0.0, 6.503, 11.363], [-4.38, 0.0, 11.363], [-2.19, 4.877, 11.363], [0.0, 3.252, 11.363], [-8.76, 0.0, 11.363], [-6.57, 4.877, 11.363], [-4.38, 3.252, 11.363], [-10.95, -1.626, 11.363], [-8.76, 3.252, 11.363], [-6.57, 1.626, 11.363], [-10.95, 1.626, 11.363], [-2.19, 3.252, 9.136], [-13.141, -1.626, 9.136], [-4.38, 1.626, 9.136], [-2.19, 0.0, 9.136], [-13.141, 1.626, 9.136], [-8.76, 1.626, 9.136], [-6.57, 0.0, 9.136], [-4.38, 4.877, 9.136], [-10.95, 0.0, 9.136], [-8.76, -1.626, 9.136], [-6.57, 3.252, 9.136], [-10.95, 3.252, 9.136], [-2.19, 4.877, 7.028], [-13.141, 0.0, 7.028], [-4.38, 3.252, 7.028], [-2.19, 1.626, 7.028], [0.0, 6.503, 7.028], [-8.76, 3.252, 7.028], [-6.57, 1.626, 7.028], [-4.38, 0.0, 7.028], [-10.95, 1.626, 7.028], [-8.76, 0.0, 7.028], [-6.57, 4.877, 7.028], [-10.95, -1.626, 7.028]]}}], "notes_on_the_results": {"notes": ["in the slab's own method the sheet's conduction edge lies at +0.05 eV from the Fermi level, so with 0.1 eV of smearing electrons enter that band and hold the Fermi level there; the electron barrier uses HSE06's edge with its spin–orbit shift, which lies at +0.17 eV from that one", "the sheet is chemically bound, by over 1 J/m², so mixed states may lie in its gap, and the barriers only say where the free sheet's edges would lie"]}, "run_times": ["starting structure from the learned potential PET-MAD, 2 runs (69 to 81 atoms): 37 to 42 s each on 16 vCPUs (AMD EPYC).", "r²SCAN+rVV10 relaxation in our DFT code, 2 runs (69 to 81 atoms): 373 to 530 s each on 16 vCPUs (AMD EPYC).", "r²SCAN+rVV10 single point in our DFT code, 2 runs (69 to 81 atoms): 131 to 160 s each on 60 vCPUs (AMD EPYC).", "r²SCAN+rVV10 single points on the whole and its two parts in our DFT code, 2 runs (69 to 81 atoms): 216 to 272 s each on 16 vCPUs (AMD EPYC)."]}